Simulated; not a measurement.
{"formula": "BaZn2O3", "space_group": "Immm", "property": "point defect", "of": {"defect": "K on Ba's site"}, "method": {"name": "r²SCAN supercell at one k-point, searched from several starting structures in PBEsol, relaxed in VASP, given its energies by single points in our DFT code, corrected for its size, and set against HSE06's band edges", "program": "VASP 6.6.1 for the supercells' structures, with our DFT code for their energies, our DFT code for the band edges and the permittivity, and pydefect 0.10.1 for the correction", "known_error": "Twenty-four acceptors' levels were 0.26 eV from measured ones on average, and mostly too deep, and localised holes were up to 0.8 eV too deep; formation energies were 0.5 eV off for Schottky and Frenkel pairs, nearly all in halides, and a like calculation of neutral oxygen vacancies was 0.8 eV off. All those tests but the oxygen vacancies' had VASP's energies for the supercells, and not our DFT code's. The cells weren't relaxed again in our DFT code, which would usually change the energies only slightly."}, "notes": ["Charges from +1 to −1 were calculated, in a supercell of 54 atoms whose images lie 9.9 Å apart. There, at one mean-value k-point, away from Γ, VASP relaxed nine defect structures with PBEsol, and then, with r²SCAN, the best at each charge that the defect held. A relaxation stops, often at its first step in the second functional, once it is predicted to gain under 4 meV more in the first or 8 meV in the second, and that gain is counted. One that runs out of steps may have up to 50 meV left. The size correction (after Kumagai and Oba) uses a static permittivity of 16 to 39 by axis.", "The remaining notes are on the crystal's structure and ground state.", "The gap of an oxide of Zn, Cd, In or tetravalent Sn in r²SCAN is often half the real one."], "caution": "Some of these results are doubtful; see the notes after them.", "values": {"host_band_gap_eV": 3.15, "stable_charges": [0, -1], "further_charges_may_be_stable": true, "transition_levels": [{"charges": "0/-1", "above_valence_band_eV": 0.2, "below_conduction_band_eV": 2.95}], "formation_energy_with_fermi_level_at_valence_band_top_eV": {"+1": 1.87, "0": 1.01, "-1": 1.21}, "formation_energy_with_fermi_level_in_mid_gap_eV": -0.36, "growth_for_these_energies": {"favours_the_defect": "most", "chemical_potentials_from_elements_at_0_K_eV": {"K": -1.68, "Ba": -4.68}, "in_equilibrium_with": ["the phases into which the crystal would decompose, in its place", "O₂ gas at 1000 K and 1 bar", "solid ZnO from the Materials Project", "solid BaZnO₂ from the Materials Project", "solid K₂Zn₃O₄ from the Materials Project"]}, "unpaired_electrons": {"0": 1, "-1": 0}}, "structure": {"cell": {"a": 3.531, "b": 4.31, "c": 10.47}, "sites": [["Ba", "2a", 0, 0, 0], ["Zn", "4i", 0, 0, 0.3111], ["O", "2c", 0.5, 0.5, 0], ["O", "4j", 0.5, 0, 0.2146]], "relaxed_in": "r²SCAN", "starting_structure": "a calculated one from the Alexandria database"}, "ground_state": {"method": "r²SCAN", "program": "our DFT code", "energy_above_hull_meV_per_atom": 23, "magnetic_order": "none"}, "notes_on_the_results": {"notes": ["Aligned by the mean electrostatic potential, HSE06's valence-band top lies 0.84 eV below r²SCAN's, and its conduction-band bottom 0.24 eV above r²SCAN's, whose gap is 2.07 eV with the supercell's settings. Unless it is said below, a deep level stays put while those edges move, so its depth changes by that edge's shift.", "The formation energies and levels are from single points in our DFT code with r²SCAN, at the same k-point, on the structures that VASP relaxed: the perfect cell's and the defect's at charges of +1 and −1, and also as the trapped hole distorts it. The elements' energies are our DFT code's too, as the chemical potentials are. The structures, the spins, the orbitals that decide which states count and the relaxation that follows a capture are VASP's. So are r²SCAN's own gap and band edges above.", "At the level (0/−1) the hole is localised on and around one Zn (one with 5 O neighbours), though it is at the point of spreading. Its energy is taken from the orbital that it empties, in the distorted cell with that orbital filled, since r²SCAN would spread it out, and moves with the valence-band top from r²SCAN to HSE06. In our tests holes that spread this far over their neighbours came out 0.2 to 0.3 eV too deep in a cell of the usual size. So this acceptor may really be shallow. It isn't known whether the defect can turn positive, since no starting structure put a second hole into the first one's distortion.", "At a charge of −1, it has 8 O at 2.84 to 2.91 Å, 10 Zn at 3.23 to 3.39 Å and 2 Ba at 3.46 Å, where Ba had 8 O at 2.79 to 2.86 Å, 10 Zn at 3.26 to 3.42 Å and 2 Ba at 3.53 Å. At a charge of 0 the defect has the localised hole. 26% of its orbital is on one Zn, with 48% in all on four O nearby. The Zn's 5 bonds to O, of 2.01 to 2.17 Å, change by between −0.21 and +0.03 Å.", "These energies put the crystal 23 meV per atom above its competing phases of other formulas, which is within the functional's error, so it is taken as level with them, which narrows the chemical potentials' range or fixes them.", "The following capture's numbers are only for information, and aren't settled, since the carrier is loosely trapped, and in GaN such a one's emission came out 0.8 eV too low. At a charge of 0 the defect can capture an electron from the conduction-band bottom, which frees 2.95 eV. The atoms then move, by 2.3 amu^½ Å in mass-weighted distance, and give 1.01 eV to phonons, so the emission peaks at 1.95 eV. Of that relaxation, 0.37 eV is the correction for the cell's size, mostly for the ions' polarisation beyond it. The motion and its forces are only those within the cell. By the forces that set off that motion, the phonons' mean energy is 57 meV, and so the Huang–Rhys factor is 18. That makes the band 0.56 eV wide at half its height in the cold, and 0.63 eV at 300 K. The two states' parabolas cross 0.94 eV up, which is the classical barrier to capture without light. Any error in HSE06's gap passes into these energies.", "Whether the perfect crystal traps a hole as deeply isn't known.", "O₂ is taken as no richer than at 1000 K and 1 bar, and all else is at 0 K. With the Fermi level less than 1.94 eV below the conduction-band bottom its energy is below zero, so it would form until it had pushed the Fermi level back.", "Only the nearest neighbours are listed, so longer bonds may be left out. HSE06 often makes so wide a gap too narrow, by a few tenths of an eV or, in the widest, by over 2 eV, so levels may lie further from one edge or both than is given, and one just inside the true gap may be missed. The edges' error also passes into the formation energies of charged states, and of those with a shallow or localised carrier."]}, "run_times": {"this_property": ["Our DFT code, r²SCAN single point, 5 runs: from 3 s (6 atoms, 128 k-points) to 26 s (54 atoms, 1 k-point) on 4 vCPUs, summing to 93 s.", "Our DFT code, HSE06 single point (6 atoms, 128 k-points): 16 s on 16 vCPUs (AMD EPYC).", "Our DFT code, r²SCAN single point with band energies, 2 runs (6 atoms, 243 k-points): 7 s (bands at 4 k-points) and 10 s (bands at 19 k-points) on 4 vCPUs (Intel Xeon).", "Our DFT code, r²SCAN DFPT Γ-point phonons, permittivity and Born charges with their ground state (6 atoms, 200 k-points, further k-points of its own for the field's response): 15 s on 16 vCPUs (AMD EPYC).", "pydefect, finite-size charge corrections, 14 runs: 2 to 4 s each on 4 vCPUs (AMD EPYC), summing to 34 s.", "Its runs, timed or not, include those on the perfect crystal, and any on an element, but not those behind its hull of competing phases."]}}